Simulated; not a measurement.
{"formula": "Sr2Mg2P3", "space_group": "C2/m", "property": "Seebeck coefficient against doping and temperature", "of": {"carriers": "electrons"}, "method": {"name": "Boltzmann equation at a constant relaxation time, on r²SCAN's bands with spin–orbit coupling", "program": "The DFT code and BoltzTraP2 26.3.1", "known_error": "In our tests on 18 doped crystals with gaps under 1 eV in r²SCAN, it missed 76 measured coefficients by 24 μV/K in the median, and nine in ten by under 100. Our checks add no k-points between the lines that a note describes, so a value can occasionally be off by several times what they show, above all where many bands cross near an edge, as in a supercell."}, "notes": ["Each mass is that of one parabolic band with as many electrons and the same conductivity or Seebeck coefficient. Those are of the electrons alone, and count the undoped crystal's own among them.", "The values without an axis are for grains of all orientations side by side. In so low a symmetry the axes are the conductivity's principal ones, which are found anew at each doping and temperature.", "While one sign of carrier conducts, the coefficient depends on how the relaxation time changes with energy, and not on its length. The second set of values has scattering in proportion to the density of states, which in doped crystals missed measurements by more, nearly always falling short, and sometimes had the wrong sign.", "The highest power factor is sought among the dopings of 10¹⁷ to 10²¹ per cm³ that give the coefficient the carriers' own sign, and leave the Fermi level within 0.5 eV of the gap.", "Doping only moves the Fermi level in the static crystal's bands, which is crude at 10²¹ per cm³. Phonon drag and polarons are left out, and whether the crystal can be so doped or so heated isn't calculated."], "caution": "Some of these results are doubtful; see the notes after them.", "structure": {"cell": {"a": 16.12, "b": 4.31, "c": 12.034, "beta": 126.3}, "sites": [["Sr", "4i", 0.1151, 0, 0.4643], ["Sr", "4i", 0.2285, 0, 0.8295], ["Mg", "4i", 0.0883, 0, 0.1552], ["Mg", "4i", 0.4604, 0, 0.1834], ["P", "4i", 0.1152, 0, 0.9633], ["P", "4i", 0.3481, 0, 0.6992], ["P", "4i", 0.4326, 0, 0.3856]], "relaxed_in": "r²SCAN", "starting_structure": "a calculated one from the Alexandria database"}, "values": {"net_doping_per_cm3": [1e+18, 1e+19, 1e+20, 1e+21], "seebeck_coefficient_microvolt_per_K": {"300 K": [-488, -293, -126, -9], "600 K": [-576, -384, -195, -36], "900 K": [-209, -411, -235, -67]}, "seebeck_coefficient_with_scattering_by_density_of_states_microvolt_per_K": {"300 K": [-427, -235, -79, -3], "600 K": [-519, -326, -144, -7], "900 K": [-217, -363, -188, -23]}, "seebeck_coefficient_by_axis_microvolt_per_K": {"best conducting": {"300 K": [-492, -298, -130, -11], "600 K": [-581, -391, -201, -29], "900 K": [-143, -410, -238, -52]}, "second": {"300 K": [-477, -283, -114, -6], "600 K": [-562, -367, -178, -60], "900 K": [-391, -412, -228, -105]}, "third": {"300 K": [-498, -304, -141, 15], "600 K": [-587, -396, -202, -23], "900 K": [-284, -421, -238, -53]}}, "conductivity_over_relaxation_time_1e18_per_ohm_m_s": {"300 K": [0.044, 0.43, 4.1, 24], "600 K": [0.039, 0.38, 3.7, 23], "900 K": [0.089, 0.34, 3.2, 21]}, "conductivity_over_relaxation_time_by_axis_1e18_per_ohm_m_s": {"best conducting": {"300 K": [0.079, 0.79, 7.6, 54], "600 K": [0.074, 0.73, 7.1, 48], "900 K": [0.19, 0.67, 6.3, 42]}, "second": {"300 K": [0.045, 0.44, 3.9, 16], "600 K": [0.035, 0.35, 3.2, 17], "900 K": [0.063, 0.29, 2.6, 18]}, "third": {"300 K": [0.0069, 0.068, 0.67, 2.9], "600 K": [0.0069, 0.068, 0.66, 3.2], "900 K": [0.016, 0.063, 0.59, 3.2]}}, "undoped_seebeck_coefficient_microvolt_per_K": {"600 K": -38, "900 K": -26}, "undoped_seebeck_coefficient_with_scattering_by_density_of_states_microvolt_per_K": {"600 K": -124, "900 K": -55}, "undoped_seebeck_coefficient_by_axis_microvolt_per_K": {"best conducting": {"600 K": 61, "900 K": 52}, "second": {"600 K": -351, "900 K": -270}, "third": {"600 K": -84, "900 K": -162}}, "undoped_conductivity_over_relaxation_time_1e18_per_ohm_m_s": {"600 K": 0.0043, "900 K": 0.082}, "undoped_conductivity_over_relaxation_time_by_axis_1e18_per_ohm_m_s": {"best conducting": {"600 K": 0.0092, "900 K": 0.18}, "second": {"600 K": 0.0028, "900 K": 0.05}, "third": {"600 K": 0.00083, "900 K": 0.014}}, "undoped_carriers_of_each_sign_per_cm3": {"600 K": 5.9e+16, "900 K": 1.3e+18}, "fermi_level_above_the_conduction_band_bottom_eV": {"300 K": [-0.08, -0.02, 0.07, 0.31], "600 K": [-0.22, -0.1, 0.04, 0.3], "900 K": [-0.34, -0.21, -0.01, 0.28]}, "conductivity_mass_in_electron_masses": {"300 K": [0.65, 0.65, 0.69, 1.2], "600 K": [0.73, 0.73, 0.77, 1.2], "900 K": [0.85, 0.85, 0.89, 1.3]}, "seebeck_mass_in_electron_masses": {"300 K": [0.96, 0.96, 1.0, null], "600 K": [0.99, 0.99, 0.99, 0.61], "900 K": [0.95, 0.95, 0.93, 0.76]}, "highest_power_factor_over_relaxation_time_1e10_W_per_m_K2_s": {"300 K": 6.4, "600 K": 14, "900 K": 20}, "doping_at_that_power_factor_per_cm3": {"300 K": 1e+20, "600 K": 2e+20, "900 K": 2e+20}, "seebeck_coefficient_at_that_power_factor_microvolt_per_K": {"300 K": -126, "600 K": -162, "900 K": -174}, "gap_of_these_bands_eV": 0.75}, "ground_state": {"method": "r²SCAN", "program": "dft", "energy_above_hull_meV_per_atom": 32, "magnetic_order": "none"}, "notes_on_the_results": {"notes": ["The undoped crystal's own electrons and holes change the coefficient by 10 μV/K or more up to 10¹⁹ per cm³ at 900 K, and the second set's often at heavier doping and lower temperature too. Those values hang on the gap, and on giving electrons and holes the same relaxation time. r²SCAN usually makes a gap too narrow. HSE06 gives these bands a gap of 1.10 eV.", "The bands have a gap of 0.75 eV, against a gap of 0.75 eV without spin–orbit coupling.", "Within 0.3 eV of their bottom, the conduction bands have minima at the zone-boundary point k = (1, 0, −0.5) (one valley). Here k is in the reciprocal axes of the conventional cell. Valleys with a barrier of under 15 meV between them count as one. Where two bands cross, the interpolation can make the crossing look like a valley.", "The sums count the calculated bands' states within 1.2 eV of the band edges, with BoltzTraP2's limit on the Fermi function's argument (fd._FD_XMAX) set to 60. For the second set, our script finds the mean squared velocity at each energy in bins of 0.005 meV, on up to eight randomly shifted k-meshes.", "BoltzTraP2 interpolated the bands from 495 k-points that symmetry leaves distinct, and misses further points near the edges by about 1 meV. The crystal's lattice planes lie up to 9.7 Å apart, so each k-point near a band edge was put on a line of 12 across the zone, at right angles to those planes. As a check, the sums were repeated with lines of half as many, and with a Fourier series that is smoother from one line to the next, each time with other random shifts. That changes the given tables of Seebeck coefficients and conductivities by 5% or less, with a coefficient's size taken as at least 86 μV/K and at most 500. A Seebeck mass is also null where the coefficient is under 10 μV/K in size.", "The undoped values hang on the gap, and the coefficient above all on the assumption that electrons and holes have the same relaxation time. At 600 K they hold only for a perfect crystal, since a real one's defects can outnumber so few carriers. At 300 K so few carriers cross the gap that they aren't given.", "The remaining notes are on the crystal's structure and ground state.", "At its size, the gap in r²SCAN is typically 20 to 40% too narrow, by our tests, and can be under half the real one."]}, "run_times": {"this_property": ["r²SCAN+SOC single point with band energies, 3 runs (14 atoms, 81 k-points): from 22 s (bands at 36 k-points) to 71 s (bands at 95 k-points) on 16 vCPUs (Intel Xeon), summing to 2.3 min.", "r²SCAN+SOC single point with band energies, 2 runs (14 atoms, 81 k-points): 2.0 min (bands at 144 k-points) and 7.7 min (bands at 145 k-points) on 16 vCPUs (Intel Xeon).", "BoltzTraP2, band interpolation and Boltzmann transport, 3 runs (14 atoms, 8 bands): from 11 s (495 irreducible k-points) to 13 s (390 irreducible k-points) on 4 vCPUs (AMD EPYC), summing to 36 s.", "BoltzTraP2, band interpolation and search for valleys (14 atoms, 8 bands, 212 irreducible k-points): 3 s on 4 vCPUs (AMD EPYC).", "Together these used 3.3 vCPU-hours."]}}